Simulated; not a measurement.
{"formula": "FeCo4Ir15", "space_group": "P4/mmm", "property": "Bader charges", "method": {"name": "r²SCAN, with Bader's analysis of the density", "program": "our DFT code", "known_error": "In our tests on over 100 crystals, our DFT code's and VASP's mean charges of an element differed by 0.01 e in the median, and by about 0.3 e at most, in perchlorates, where our DFT code's match a calculation with all the electrons."}, "notes": ["Sites are numbered by element in the order of the structure's list, and are given only where an element's atoms differ by 0.05 e or more.", "A Bader charge is not an oxidation state: in a salt it's usually smaller, and in an alloy it also counts how the atoms share the space.", "Our own script averages the atoms' charges, and gives any maximum of the density on a bond between two like atoms of a non-metal or metalloid to those atoms.", "Electrons between the atoms, as in an electride, count as an atom's unless the density has a maximum there.", "The values leave out spin–orbit coupling.", "The remaining notes are on the crystal's structure and ground state.", "r²SCAN puts the magnetic metals Cr, Fe and Co too low in energy beside many of their compounds, so one that has been made can seem unstable, most of all where that element is among its competing phases.", "r²SCAN can give a metal moments that are too large, or that the real one lacks, and can choose the wrong order."], "structure": {"cell": {"a": 3.795, "c": 18.873}, "sites": [["Fe", "1a", 0, 0, 0], ["Co", "2g", 0, 0, 0.2002], ["Co", "2g", 0, 0, 0.4003], ["Ir", "1c", 0.5, 0.5, 0], ["Ir", "2e", 0, 0.5, 0.5], ["Ir", "2h", 0.5, 0.5, 0.2006], ["Ir", "2h", 0.5, 0.5, 0.4002], ["Ir", "4i", 0, 0.5, 0.1008], ["Ir", "4i", 0, 0.5, 0.3004]], "relaxed_in": "r²SCAN", "starting_structure": "a calculated one from the Alexandria database"}, "values": {"mean_charges_e": {"Fe": 0.92, "Co": 0.64, "Ir": -0.23}, "charges_of_unlike_sites_e": {"Ir1": -0.29, "Ir2": -0.22, "Ir3": -0.21, "Ir4": -0.2, "Ir5": -0.26, "Ir6": -0.22}, "mean_basin_volumes_Å3": {"Fe": 8.9, "Co": 9.2, "Ir": 15.1}}, "ground_state": {"method": "r²SCAN", "program": "our DFT code", "energy_above_hull_meV_per_atom": 44, "magnetic_order": "antiferromagnetic"}, "run_times": {"this_property": ["Our DFT code, r²SCAN single point with Bader charges (40 atoms, 392 k-points, spin-polarised): 8.2 min on 16 vCPUs (Intel Xeon)."]}}